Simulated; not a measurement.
{"formula": "BaSr3F8", "space_group": "Pm-3m", "property": "point defect", "of": {"defect": "Y on Sr's site"}, "method": {"name": "HSE06 supercell at one k-point, with the atoms held where r²SCAN left them after a search in PBEsol, and corrected for its size", "program": "VASP 6.6.1, with our DFT code for the band gap and the permittivities, and pydefect 0.10.1 for the correction"}, "notes": ["Only the nearest neighbours are listed, so longer bonds may be left out.", "The remaining notes are on the crystal's structure and ground state.", "The gap of a halide in r²SCAN is typically 25 to 35% too narrow, by our tests."], "caution": "Some of these results are doubtful; see the notes after them.", "values": {"host_band_gap_eV": 8.62, "stable_charges": [1, 0], "further_charges_may_be_stable": true, "transition_levels": [{"charges": "+1/0", "above_valence_band_eV": null, "below_conduction_band_eV": null}]}, "structure": {"cell": {"a": 5.894}, "sites": [["Ba", "1a", 0, 0, 0], ["Sr", "3c", 0, 0.5, 0.5], ["F", "8g", 0.2574, 0.2574, 0.2574]], "relaxed_in": "r²SCAN", "starting_structure": "a calculated one from the Alexandria database"}, "ground_state": {"method": "r²SCAN", "program": "our DFT code", "energy_above_hull_meV_per_atom": 14, "magnetic_order": "none"}, "notes_on_the_results": {"notes": ["Charges from +1 to −3 were calculated, in a supercell of 48 atoms whose images lie 10.2 Å apart. There, at one mean-value k-point, away from Γ, VASP relaxed 18 defect structures with PBEsol, and then, with r²SCAN, the best at each charge that the defect held. A relaxation stops, often at its first step in the second functional, once it is predicted to gain under 4 meV more in the first or 8 meV in the second, and that gain is counted. One that runs out of steps may have up to 50 meV left. The size correction (after Kumagai and Oba) uses a static permittivity of 7.0.", "VASP then ran HSE06 on two of the defect's structures and on the perfect cell, with the atoms held. Those are the states that were stable in r²SCAN or might become so, and the hybrid hasn't tested any other charge. The valence-band top is the perfect cell's highest level, moved by r²SCAN's step from its k-point to the true top, and the gap of 8.6 eV is HSE06's by our DFT code.", "As the Fermi level rises through the gap, the defect's charge goes from +1 to 0. (+1/0) isn't settled: at a charge of 0, the study in r²SCAN, with self-interaction taken out, traps its electron, and the hybrid binds it less than that study does, and by under 0.6 eV if at all, on a structure from that study. It isn't known whether the defect can turn negative.", "Counting from the valence-band top, the study from r²SCAN's energies, in the same gap, has (+1/0) at 7.39 eV. That study's energy at a charge of 0 isn't plain r²SCAN's, whose self-interaction tends to spread a carrier. The trapped electron's energy is taken from its orbital, as calculated in the same structure without that carrier. Not all of that study's levels are settled.", "At a charge of +1, it has 8 F at 2.32 Å, where Sr had 8 F at 2.53 Å.", "With self-interaction taken out, the study in r²SCAN traps an electron 1.24 eV from the conduction-band bottom, at a charge of 0. Methods can differ by half an eV or more on such a carrier, even on one structure.", "At a charge of −1 the extra electrons spread widely from each of the search's usual starting structures that settled in PBEsol, whose conduction band lies too low. So three distorted starting structures were relaxed again at a k-point where that band lies 0.62 eV higher. The lowest structure that kept those electrons localised gave no such state back at the usual k-point, with its atoms held. A DX centre isn't ruled out.", "These further numbers aren't settled. A state at a charge of 0 isn't counted, since a carrier is bound less than in r²SCAN with its self-interaction taken out. If it is counted, then by HSE06's own states, at +1 and 0, (+1/0) lies 0.05 eV inside the conduction band.", "No starting structure put a second electron into the first one's distortion, so a state with two may lie lower than any here, which would deepen its level or add one.", "HSE06 often makes so wide a gap too narrow, by a few tenths of an eV or, in the widest, by over 2 eV, so levels may lie further from one edge or both than is given, and one just inside the true gap may be missed."], "on_the_method": {"known_error": "Twenty donors' levels were 0.13 eV from measured ones on average, but the eight deeper than 0.1 eV were 0.3 off and the worst 1.2."}}, "run_times": {"this_property": ["Our DFT code, r²SCAN single point (12 atoms, 54 k-points): 6 s on 4 vCPUs (AMD EPYC).", "Our DFT code, HSE06 single point (12 atoms, 32 k-points): 12 s on 16 vCPUs (AMD EPYC).", "Our DFT code, r²SCAN single point with band energies (12 atoms, 5×5×5 k-mesh, bands at 4 k-points): 7 s on 4 vCPUs (AMD EPYC).", "Our DFT code, r²SCAN DFPT Γ-point phonons, permittivity and Born charges with their ground state (12 atoms, 54 k-points, further k-points of its own for the field's response): 15 s on 16 vCPUs (AMD EPYC).", "pydefect, finite-size charge corrections, 27 runs: 2 to 3 s each on 4 vCPUs (AMD EPYC), summing to 64 s.", "Its runs, timed or not, include those on the perfect crystal, and the semilocal search for the defect's structures."]}}